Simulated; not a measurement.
{"formula": "CdRh2O4", "space_group": "Fd-3m", "property": "refractive index and optical absorption", "method": {"name": "r²SCAN by independent particles, moved to HSE06's gap, without excitons, local fields, phonons or spin–orbit coupling", "program": "dft"}, "notes": ["If this gap lies between the filled and the empty d levels of Rh, excitations within that shell can absorb light far below it.", "The onsets share the error of HSE06's gap. In our tests on 13 compounds of Ru, Rh or Os without moments, to which it gave under 2.3 eV, HSE06's gap was always wider than the measured one, by 0.35 eV on average.", "Coordinates of k are in the reciprocal axes of the conventional cell.", "The remaining notes are on the crystal's structure and ground state.", "The gap of an oxide of Zn, Cd, In or tetravalent Sn in r²SCAN is often half the real one."], "caution": "Some of these results are doubtful; see the notes after them.", "structure": {"origin_choice": 2, "cell": {"a": 8.795}, "sites": [["Cd", "8a", 0.125, 0.125, 0.125], ["Rh", "16d", 0.5, 0.5, 0.5], ["O", "32e", 0.2679, 0.2679, 0.2679]], "relaxed_in": "r²SCAN", "starting_structure": "a measured one from the Crystallography Open Database"}, "values": {"refractive_index_at_long_wavelengths": 2.48, "electronic_permittivity": 6.14, "refractive_index_at_589_nm": 2.65, "abbe_number": 8.8, "onset_of_direct_absorption_at_1_per_μm_eV": 2.89, "onset_above_band_gap_eV": 0.14, "onset_of_direct_absorption_at_10_per_μm_eV": 3.0, "direct_absorption_at_589_nm_per_μm": 0, "efficiency_of_an_ideal_solar_cell_0.5_μm_thick_by_direct_absorption_percent": 5.9}, "ground_state": {"method": "r²SCAN", "program": "dft", "energy_above_hull_meV_per_atom": 0, "magnetic_order": "none"}, "notes_on_the_results": {"notes": ["The shift to HSE06's gap, of 1.50 eV, is probably set by d or f levels. It would then be false for the other transitions, and this spectrum far from the real one.", "Every transition is moved up by 1.50 eV, which makes the least direct gap 2.76 eV, as in HSE06. That is also its band gap, to within 0.02 eV.", "The transition across r²SCAN's least direct gap, at a point near k = (0.9, 0, 0), is forbidden or nearly so: its Kane energy 2|p|²/m is under 0.01 eV. No transition at that point up to 3.0 eV higher has a mean Kane energy of 1 eV.", "Up to 10 eV, the mean ε₂, smoothed, has peaks of 4.0 at 3.3 eV, 5.7 at 4.7 eV and 11 at 7.4 eV.", "Sunlight (AM1.5G) offers 3.5 mA/cm² above the band gap of 2.75 eV, of which a film 500 nm thick on a mirror, with no reflection at its front, absorbs 2.6. With only the radiative loss of a perfect absorber with that gap, a film's efficiency would be 5.9%. That is as uncertain as the absorption near the edge.", "The shift exceeds the gap that it corrects, so the strength of the absorption near the edge is uncertain."], "on_the_method": {"known_error": "In our test on pyrite, in which so large a shift was set by d levels, this method put the edge of absorption over 1 eV too high."}}, "run_times": {"this_property": ["HSE06 single point with band energies (14 atoms, 5×5×5 k-mesh, bands at 4 k-points): 23 s on 16 vCPUs (AMD EPYC).", "r²SCAN single point with independent-particle optics, 2 runs (14 atoms, 5×5×5 k-mesh): 7 s (1 k-point for the optics, 38 empty bands) and 61 s (59 empty bands) on 4 vCPUs (AMD EPYC).", "Together these used 11 vCPU-minutes."]}}